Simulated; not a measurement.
{"formula": "Ca2CuAl", "space_group": "Amm2", "property": "orbital make-up of the electronic states", "method": {"name": "r²SCAN, with Löwdin's projections of the states", "program": "our DFT code", "known_error": "In our tests on 61 crystals, our DFT code and VASP agreed within 0.05 eV on a centre and 1 point on a share nine times in ten, but another choice of orbitals often changes a share by 10 to 60% of itself, and typically moves a centre by 0.1 eV, or by 0.3 for an early metal's d and 0.7 for a metal's p."}, "notes": ["Our DFT code projects the states on free atoms' orbitals, made orthogonal by Löwdin's method, and our own script averages over energy, so counts and shares are approximate.", "A shell's centre is the mean energy of the middle 80% of its filled states, over all its element's atoms, and its marks are the means around their 10% and 90% points. Its count includes its share of the bonds, so a formally empty shell has one too.", "Energies are from the Fermi level, and states are counted down to −12 eV, or −17 for Al 3p. A shell may have gaps between its marks, so its centre is a mean and needn't be a level. Weight in a distant band can pull a mark far out, and the centre too.", "Densities of states are of both spins, and are converged to about 5%, except beside narrow peaks and in dips. Those at the Fermi level are averaged over about 0.1 eV, so beside a steep edge they take in its tail.", "The rest of the states lies in shells that aren't named, such as most elements' outer s, or in no orbital, as between the atoms. Most metals' empty p shells aren't projected on, so their neighbours' counts and shares take in part of that weight.", "The empty d shell of Ca is projected on for the shares, and not for the counts.", "The d shell of Ca is wide enough to take in part of the neighbours' states, so its weight at the Fermi level can be too high."], "values": {"filled_shells": {"Cu 3d": {"electrons_per_atom": 9.8, "centre_eV": -3.13, "lower_mark_eV": -3.4, "upper_mark_eV": -2.7}, "Al 3p": {"electrons_per_atom": 3.2, "centre_eV": -1.69, "lower_mark_eV": -3.7, "upper_mark_eV": -0.3}}, "states_at_the_fermi_level_per_eV_per_atom": 0.69, "mean_states_per_eV_per_atom_in_ranges_from_the_fermi_level": {"−1.5 to 0 eV": 0.52, "−0.3 to 0 eV": 0.63, "0 to 0.3 eV": 0.75, "0 to 1.5 eV": 0.77}, "shares_at_the_fermi_level_percent": {"Ca 3d": 41, "Al 3p": 31, "Cu 3d": 3, "the rest": 24}, "states_at_the_fermi_level_per_eV_per_atom_of_its_element": {"Ca 3d": 0.56, "Cu 3d": 0.089, "Al 3p": 0.86}}, "structure": {"cell": {"a": 4.294, "b": 4.639, "c": 10.598}, "sites": [["Ca", "2a", 0, 0, 0], ["Ca", "2b", 0.5, 0, 0.2898], ["Cu", "2a", 0, 0, 0.6991], ["Al", "2b", 0.5, 0, 0.5946]], "relaxed_in": "r²SCAN", "starting_structure": "a calculated one from the Alexandria database"}, "ground_state": {"method": "r²SCAN", "program": "our DFT code", "energy_above_hull_meV_per_atom": 79, "magnetic_order": "none"}, "notes_on_the_results": {"notes": ["Within 1.5 eV of the Fermi level the density of states, per eV and atom and averaged over about 0.1 eV, is highest (1.03) at +1.25 eV. Within 1.5 eV of the Fermi level it is lowest (0.38) at −1.30 eV."]}, "run_times": {"this_property": ["Our DFT code, r²SCAN single point with density of states, 2 runs (4 atoms, 648 k-points, 3,840-point k-mesh for the density of states): 26 to 41 s each on 16 vCPUs (Intel Xeon).", "Of these, the runs added for the analysis of the shells (methods run: r²SCAN) used 6.9 vCPU-minutes.", "Of these, the runs added for the analysis of the Fermi level (methods run: r²SCAN) used 11 vCPU-minutes.", "A calculation may also rest on runs that weren't added for it."]}}